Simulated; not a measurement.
{"formula": "La2NiZn3Ge4", "space_group": "P-4m2", "property": "orbital make-up of the electronic states", "method": {"name": "r²SCAN, with Löwdin's projections of the states", "program": "our DFT code", "known_error": "In our tests on 61 crystals, our DFT code and VASP agreed within 0.05 eV on a centre and 1 point on a share nine times in ten, but another choice of orbitals often changes a share by 10 to 60% of itself, and typically moves a centre by 0.1 eV, or by 0.3 for an early metal's d and 0.7 for a metal's p."}, "notes": ["Our DFT code projects the states on free atoms' orbitals, made orthogonal by Löwdin's method, and our own script averages over energy, so counts and shares are approximate.", "A shell's centre is the mean energy of the middle 80% of its filled states, over all its element's atoms, and its marks are the means around their 10% and 90% points. Its count includes its share of the bonds, so a formally empty shell has one too.", "In our tests against measurement (in arXiv:1505.05245 and arXiv:2007.11150), r²SCAN put the d states of Zn and Cd 1.6 to 3.2 eV too high.", "Energies are from the Fermi level, and states are counted down to −12 eV, or −17 for La 5d, Zn 3d, Ge 4s and Ge 4p. A shell may have gaps between its marks, so its centre is a mean and needn't be a level. Weight in a distant band can pull a mark far out, and the centre too.", "Densities of states are of both spins, and are converged to about 5%, except beside narrow peaks and in dips. Those at the Fermi level are averaged over about 0.1 eV, so beside a steep edge they take in its tail.", "The rest of the states lies in shells that aren't named, such as most elements' outer s, or in no orbital, as between the atoms. Most metals' empty p shells aren't projected on, so their neighbours' counts and shares take in part of that weight.", "The d shell of La is wide enough to take in part of the neighbours' states, so its weight in the filled states and at the Fermi level can be too high.", "The f shell of La is empty in the free atom, so its count is mixed in from other states, and its weight in the filled states and at the Fermi level depends much on the projection."], "structure": {"cell": {"a": 4.328, "c": 10.145}, "sites": [["La", "2g", 0, 0.5, 0.2399], ["Ni", "1a", 0, 0, 0], ["Zn", "1b", 0.5, 0.5, 0], ["Zn", "2g", 0, 0.5, 0.6347], ["Ge", "1c", 0.5, 0.5, 0.5], ["Ge", "1d", 0, 0, 0.5], ["Ge", "2g", 0, 0.5, 0.8774]], "relaxed_in": "r²SCAN", "starting_structure": "a calculated one from the Alexandria database"}, "values": {"filled_shells": {"La 5d": {"electrons_per_atom": 2.3, "centre_eV": -2.88, "lower_mark_eV": -8.5, "upper_mark_eV": -0.5}, "La 4f": {"electrons_per_atom": 0.2, "centre_eV": -1.72, "lower_mark_eV": -5.5, "upper_mark_eV": -0.2}, "Ni 3d": {"electrons_per_atom": 8.9, "centre_eV": -1.59, "lower_mark_eV": -2.8, "upper_mark_eV": -0.7}, "Zn 3d": {"electrons_per_atom": 9.9, "centre_eV": -8.02, "lower_mark_eV": -8.4, "upper_mark_eV": -7.6}, "Ge 4s": {"electrons_per_atom": 1.5, "centre_eV": -8.84, "lower_mark_eV": -11.0, "upper_mark_eV": -3.7}, "Ge 4p": {"electrons_per_atom": 3.3, "centre_eV": -3.26, "lower_mark_eV": -7.0, "upper_mark_eV": -1.0}}, "states_at_the_fermi_level_per_eV_per_atom": 0.33, "mean_states_per_eV_per_atom_in_ranges_from_the_fermi_level": {"−1.5 to 0 eV": 0.61, "−0.3 to 0 eV": 0.33, "0 to 0.3 eV": 0.24, "0 to 1.5 eV": 0.42}, "shares_at_the_fermi_level_percent": {"Ge 4p": 39, "La 5d": 22, "Ni 3d": 18, "La 4f": 6, "Ge 4s": 5, "Zn 3d": 1, "the rest": 9}, "states_at_the_fermi_level_per_eV_per_atom_of_its_element": {"La 5d": 0.35, "La 4f": 0.1, "Ni 3d": 0.58, "Zn 3d": 0.014, "Ge 4s": 0.042, "Ge 4p": 0.32}}, "ground_state": {"method": "r²SCAN", "program": "our DFT code", "energy_above_hull_meV_per_atom": 63, "magnetic_order": "none"}, "notes_on_the_results": {"notes": ["Within 1.5 eV of the Fermi level the density of states, per eV and atom and averaged over about 0.1 eV, is highest (1.01) at the lower end of that range. Within 1.5 eV of the Fermi level it is lowest (0.20) at +0.60 eV."]}, "run_times": {"this_property": ["Our DFT code, r²SCAN single point with density of states (10 atoms, 256 k-points, 1,575-point k-mesh for the density of states): 33 s on 16 vCPUs (AMD EPYC)."]}}